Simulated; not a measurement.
{"formula": "Ti2Co3Ir3", "space_group": "Pmmm", "property": "magnetic moments under pressure", "method": {"name": "r²SCAN, from cells of slightly less and more volume with the shape and atoms relaxed, at 0 K", "program": "dft", "known_error": "In our tests of r²SCAN on three strongly magnetic metals, the net moment's fall with pressure was within 12% of the measured one in two of them, but three times too small in YFe₂, and in 29 crystals whose d ln m/d ln V was 1 or more, another meta-GGA found no magnetic order in half, and typically differed by a factor of two in the rest."}, "notes": ["The values leave out spin–orbit coupling.", "The remaining notes are on the crystal's structure and ground state.", "r²SCAN puts the magnetic metals Cr, Fe and Co too low in energy beside many of their compounds, so one that has been made can seem unstable, most of all where that element is among its competing phases.", "r²SCAN can give a metal moments that are too large, or that the real one lacks, and can choose the wrong order."], "structure": {"cell": {"a": 3.728, "b": 3.839, "c": 7.375}, "sites": [["Ti", "2q", 0, 0, 0.2502], ["Co", "1b", 0.5, 0, 0], ["Co", "2t", 0.5, 0.5, 0.2471], ["Ir", "1d", 0.5, 0, 0.5], ["Ir", "1e", 0, 0.5, 0], ["Ir", "1g", 0, 0.5, 0.5]], "relaxed_in": "r²SCAN", "starting_structure": "a calculated one from the Alexandria database"}, "values": {"log_moment_slope_with_log_volume": 2.13, "hydrostatic_bulk_modulus_GPa": 217}, "ground_state": {"method": "r²SCAN", "program": "dft", "energy_above_hull_meV_per_atom": 82, "magnetic_order": "antiferromagnetic"}, "notes_on_the_results": {"notes": ["With 2% less and more volume (steps of 0.02 in ln V), and the shape and atoms relaxed, in the same magnetic order, the pressure changes by +4.52 and −4.15 GPa, which is a bulk modulus of 217 GPa. Each 1% of volume changes a by 0.31%, b by 0.40% and c by 0.28%.", "The integral of the spin density's size, which is 0.67 μB per atom, changes by −4.52% when squeezed and by +3.98% when stretched, so d ln m/d ln V is 2.13."]}, "run_times": {"this_property": ["r²SCAN relaxation in a fixed cell, 6 runs (16 atoms, 450 k-points, spin-polarised): from 48 s (2 steps) to 93 s (4 steps) on 16 vCPUs (AMD EPYC), summing to 6.6 min."]}}